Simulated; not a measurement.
{"formula": "(NH4)2MnF6", "space_group": "P6_3mc", "property": "electric field gradients and quadrupole couplings", "method": {"name": "r²SCAN+U+rVV10 (U = 1.7 eV on Mn)", "program": "dft", "known_error": "In our tests on 74 crystals, none a known magnet or with a U, 83 quadrupole couplings lay typically 10% from the measured ones, but small ones can be far off, and in four salts with nearly degenerate d orbitals Fe's Mössbauer splittings were mostly 1.6 to 3 times too large."}, "notes": ["The gradients are for atoms at rest. Vzz is the tensor's principal value of largest size. A coupling is the size of eQVzz/h, for the isotope's tabulated quadrupole moment Q (Stone, IAEA, INDC(NDS)-0833, 2021). A site's number counts its element's sites in the structure's order.", "The gradients are those of the magnetic state, whose order, uneven filling of the orbitals or slight distortion can give a site a gradient or an asymmetry that the structure's symmetry forbids. Where it makes a site's atoms differ, the largest is given. An NQR line leaves out the hyperfine field of that order, which would split it.", "Our tests had no ²H, and no ¹⁴N in a molecule. Where water or a CH₃, NH₃ or NH₄ group turns, a measured coupling is an average, and can be far smaller.", "The remaining notes are on the crystal's structure and ground state.", "In our tests on five chlorides and bromides, the gap in r²SCAN with a U was up to 1.5 eV too narrow. We have tested no fluoride, whose gap may be several eV too narrow.", "r²SCAN+U+rVV10 can choose the wrong magnetic order, or give one to a crystal that really has none."], "caution": "The crystal's structure or ground state is in some doubt; see the notes after the results.", "structure": {"cell": {"a": 5.769, "c": 9.279}, "sites": [["N", "2a", 0, 0, 0], ["N", "2b", "1/3", "2/3", 0.2286], ["H", "2a", 0, 0, 0.3898], ["H", "2b", "1/3", "2/3", 0.3386], ["H", "6c", 0.0967, 0.9033, 0.5362], ["H", "6c", 0.4294, 0.5706, 0.1912], ["Mn", "2b", "1/3", "2/3", 0.8562], ["F", "6c", 0.1844, 0.8156, 0.744], ["F", "6c", 0.4817, 0.5183, 0.9687]], "relaxed_in": "r²SCAN+U+rVV10 (U = 1.7 eV on Mn)", "starting_structure": "a calculated one from the Materials Project"}, "values": {"sites": {"N1": {"Vzz_1e21_V_per_m2": 0.175, "asymmetry": 0.0, "isotope": "14N", "quadrupole_coupling_size_MHz": 0.086, "highest_NQR_line_MHz": 0.065}, "N2": {"Vzz_1e21_V_per_m2": 0.17, "asymmetry": 0.0, "isotope": "14N", "quadrupole_coupling_size_MHz": 0.084, "highest_NQR_line_MHz": 0.063}, "H1": {"Vzz_1e21_V_per_m2": 3.18, "asymmetry": 0.0, "isotope": "2H", "quadrupole_coupling_size_MHz": 0.219, "highest_NQR_line_MHz": 0.165}, "H2": {"Vzz_1e21_V_per_m2": 3.19, "asymmetry": 0.0, "isotope": "2H", "quadrupole_coupling_size_MHz": 0.221, "highest_NQR_line_MHz": 0.166}, "H3": {"Vzz_1e21_V_per_m2": 3.14, "asymmetry": 0.0, "isotope": "2H", "quadrupole_coupling_size_MHz": 0.217, "highest_NQR_line_MHz": 0.163}, "H4": {"Vzz_1e21_V_per_m2": 3.16, "asymmetry": 0.01, "isotope": "2H", "quadrupole_coupling_size_MHz": 0.219, "highest_NQR_line_MHz": 0.164}, "Mn": {"Vzz_1e21_V_per_m2": 0.056, "asymmetry": 0.0, "Vzz_axis": "along c", "isotope": "55Mn", "quadrupole_coupling_size_MHz": 0.444, "highest_NQR_line_MHz": 0.133}, "F1": {"Vzz_1e21_V_per_m2": 13.1, "asymmetry": 0.05}, "F2": {"Vzz_1e21_V_per_m2": 13.3, "asymmetry": 0.01}}}, "ground_state": {"method": "r²SCAN+U+rVV10", "program": "dft", "energy_above_hull_meV_per_atom": 31, "magnetic_order": "ferromagnetic", "kind_of_order_is_decided_in_this_method": false}, "notes_on_the_results": {"notes": ["By Löwdin's projections, Mn's d orbitals hold 4.77 electrons, and dxy + dx²−y² − (dxz + dyz)/2 − dz² is 0.00, with z along the axis of Vzz. These counts move charge from anions to cations, so they compare only between sites with like neighbours, and to about 0.03 electron. A positive imbalance makes Vzz more positive, but uneven p orbitals, which aren't counted, often outweigh it.", "The remaining notes are on the crystal's structure and ground state.", "The magnetic order is undecided, since the lowest states are too close to rank with confidence.", "The gap depends on the order: in r²SCAN+U+rVV10 and on the same k-points, another state, with opposed spins and no net moment, has a gap that is 0.06 eV wider."]}, "run_times": {"this_property": ["r²SCAN+U+rVV10 single point with electric field gradients (34 atoms, 192 k-points, spin-polarised): 43 s on 16 vCPUs (Intel Xeon).", "r²SCAN+U+rVV10 single point (34 atoms, 192 k-points, spin-polarised): 25 s on 16 vCPUs (AMD EPYC).", "Together these used 18 vCPU-minutes."]}}